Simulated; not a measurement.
{"formula": "Sc2Zr4In3", "space_group": "C2/m", "property": "orbital make-up of the electronic states", "method": {"name": "r²SCAN, with Löwdin's projections of the states", "program": "our DFT code", "known_error": "In our tests on 61 crystals, our DFT code and VASP agreed within 0.05 eV on a centre and 1 point on a share nine times in ten, but another choice of orbitals often changes a share by 10 to 60% of itself, and typically moves a centre by 0.1 eV, or by 0.3 for an early metal's d and 0.7 for a metal's p."}, "notes": ["Our DFT code projects the states on free atoms' orbitals, made orthogonal by Löwdin's method, and our own script averages over energy, so counts and shares are approximate.", "A shell's centre is the mean energy of the middle 80% of its filled states, over all its element's atoms, and its marks are the means around their 10% and 90% points. Its count includes its share of the bonds, so a formally empty shell has one too.", "Energies are from the Fermi level, and states are counted down to −17 eV. A shell may have gaps between its marks, so its centre is a mean and needn't be a level. Weight in a distant band can pull a mark far out, and the centre too.", "Densities of states are of both spins, and are converged to about 5%, except beside narrow peaks and in dips. Those at the Fermi level are averaged over about 0.1 eV, so beside a steep edge they take in its tail.", "The rest of the states lies in shells that aren't named, such as most elements' outer s, or in no orbital, as between the atoms. Most metals' empty p shells aren't projected on, so their neighbours' counts and shares take in part of that weight.", "The d shell of Sc is wide enough to take in part of the neighbours' states, so its weight in the filled states and at the Fermi level can be too high.", "These states are calculated without spin–orbit coupling, which would split In 5p."], "caution": "The crystal's structure or ground state is in some doubt; see the notes after the results.", "values": {"filled_shells": {"Sc 3d": {"electrons_per_atom": 1.8, "centre_eV": -1.24, "lower_mark_eV": -3.9, "upper_mark_eV": -0.2}, "Zr 4d": {"electrons_per_atom": 3.1, "centre_eV": -1.33, "lower_mark_eV": -3.6, "upper_mark_eV": -0.3}, "In 5s": {"electrons_per_atom": 1.1, "centre_eV": -5.93, "lower_mark_eV": -7.5, "upper_mark_eV": -3.0}, "In 5p": {"electrons_per_atom": 2.5, "centre_eV": -2.17, "lower_mark_eV": -4.8, "upper_mark_eV": -0.6}}, "states_at_the_fermi_level_per_eV_per_atom": 0.7, "mean_states_per_eV_per_atom_in_ranges_from_the_fermi_level": {"−1.5 to 0 eV": 1.01, "−0.3 to 0 eV": 0.71, "0 to 0.3 eV": 0.83, "0 to 1.5 eV": 0.86}, "shares_at_the_fermi_level_percent": {"Zr 4d": 56, "Sc 3d": 25, "In 5p": 10, "In 5s": 1, "the rest": 7}, "states_at_the_fermi_level_per_eV_per_atom_of_its_element": {"Sc 3d": 0.8, "Zr 4d": 0.89, "In 5s": 0.022, "In 5p": 0.22}}, "structure": {"cell": {"a": 10.636, "b": 4.541, "c": 9.506, "beta": 116.98}, "sites": [["Sc", "4i", 0.321, 0, 0.7639], ["Zr", "4i", 0.0071, 0, 0.3323], ["Zr", "4i", 0.3354, 0, 0.1083], ["In", "2a", 0, 0, 0], ["In", "4i", 0.3457, 0, 0.4404]], "relaxed_in": "r²SCAN", "starting_structure": "a calculated one from the Alexandria database"}, "ground_state": {"method": "r²SCAN", "program": "our DFT code", "energy_above_hull_meV_per_atom": 83, "magnetic_order": "antiferromagnetic"}, "notes_on_the_results": {"notes": ["Within 1.5 eV of the Fermi level the density of states, per eV and atom and averaged over about 0.1 eV, is highest (1.33) at −1.00 eV. It stays above half of that from −2.03 to −0.18 eV, which reaches beyond those 1.5 eV. Within 1.5 eV of the Fermi level it is lowest (0.59) at −0.10 eV.", "The remaining notes are on the crystal's structure and ground state.", "DFT often gives a metal weak moments that the real one lacks, so this one's may not be real."]}, "run_times": {"this_property": ["Our DFT code, r²SCAN single point with density of states (18 atoms, 243 k-points, 1,024-point k-mesh for the density of states, spin-polarised): 8.0 min on 16 vCPUs (AMD EPYC)."]}}